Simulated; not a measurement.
{"formula": "CeV2O5", "space_group": "Cmcm", "property": "relaxed structure and formation energy", "method": {"name": "r²SCAN+U (U = 1 eV on Ce and 1 eV on V)", "program": "dft", "known_error": "On oxides and halides of Ce and uranium in our tests, it missed measured formation enthalpies by 0.04 eV per atom on average."}, "notes": ["A learned potential took the relaxation's first steps, and DFT finished it. No distortion of lower symmetry was looked for, except any that an order of spins or orbitals brings, so the crystal may be unstable against one.", "The hull is built from a list of measured and predicted phases of these elements, in the same method. Most of those were relaxed by a learned potential and then loosely by DFT, which in a few left the potential's cell as it was.", "The energies of the metals with a U, and of O₂, F₂ and Cl₂, each have a shift that is fitted to measured formation enthalpies.", "A label such as O1 counts that element's sites, in the structure's order.", "The formation energy is relative to Ce's fitted energy, V's fitted energy and O₂'s fitted energy.", "Its gap is called direct or indirect in the zone of the magnetic cell, which is twice as large as the crystal's primitive cell and folds its bands.", "In our tests on oxides, the gap in r²SCAN with a U missed measured ones by 0.5 eV on average, and was about as often too wide as too narrow.", "r²SCAN+U can choose the wrong magnetic order, or give one to a crystal that really has none."], "caution": "Some of these results are doubtful; see the notes after them.", "structure": {"cell": {"a": 4.077, "b": 9.523, "c": 9.49}, "sites": [["Ce", "4c", 0, 0.0411, 0.25], ["V", "8f", 0, 0.3478, 0.0509], ["O", "4c", 0, 0.3002, 0.25], ["O", "8f", 0, 0.1623, 0.5318], ["O", "8f", 0, 0.4506, 0.618]], "relaxed_in": "r²SCAN+U (U = 1 eV on Ce and 1 eV on V)", "before_relaxation": {"source": "a calculated one from the Alexandria database", "space_group": "Cmcm", "cell": {"a": 3.918, "b": 10.134, "c": 9.778}, "sites": [["Ce", "4c", 0, 0.069, 0.25], ["V", "8f", 0, 0.3533, 0.0554], ["O", "4c", 0, 0.2827, 0.25], ["O", "8f", 0, 0.162, 0.5301], ["O", "8f", 0, 0.4531, 0.6224]]}}, "values": {"formation_energy_eV_per_atom": -2.933, "energy_above_hull_meV_per_atom": 68, "band_gap_eV": 0.07, "gap_is_direct": false, "least_direct_gap_eV": 0.1, "density_g_per_cm3": 5.8, "volume_Å3_per_atom": 11.51, "magnetic_order": "antiferromagnetic", "kind_of_order_is_decided_in_this_method": false, "net_moment_μB_per_formula_unit": 0.0, "dimensions_of_bonding": 3, "is_polar": false, "nearest_neighbours_Å": {"V–O": 1.88, "Ce–O": 2.39}, "neighbours": {"Ce": "11 O (5 at 2.39 to 2.47 and 6 at 2.83 to 3.07 Å)", "V": "6 O at 1.88 to 2.05 Å [VO₆ octahedron, angles 77 to 100°]", "O1": "2 V at 1.94 Å (153° apart) and 3 Ce (1 at 2.47 and 2 at 3.07 Å)", "O2": "3 V (1 at 1.93 and 2 at 2.05 Å) and 2 Ce at 2.83 and 2.91 Å", "O3": "2 V at 1.88 and 2.02 Å (103° apart) and 2 Ce at 2.39 Å"}, "shortest_distances_of_other_pairs_Å": {"V–V": 2.93, "Ce–V": 3.33}, "lowest_mixture_of_other_formulas": [{"formula": "CeVO4", "space_group": "I4_1/amd", "share_of_atoms": 0.375, "formation_energy_eV_per_atom": -3.202}, {"formula": "V2O3", "space_group": "Ibca", "share_of_atoms": 0.312, "formation_energy_eV_per_atom": -2.515, "structure_is_from": "the Materials Project"}, {"formula": "CeVO3", "space_group": "P2_1/c", "share_of_atoms": 0.312, "formation_energy_eV_per_atom": -3.247, "structure_is_from": "the Materials Project"}], "energy_above_that_mixture_meV_per_atom": 68}, "notes_on_the_results": {"notes": ["Through its 11 O, Ce shares faces with 2 Ce and 4 V, edges with 2 Ce and 6 V, and corners with 4 Ce and 2 V. Through its 6 O, V shares faces with 2 Ce, edges with 3 Ce and 3 V, and corners with 1 Ce and 3 V (V–O–V 153 to 169°).", "Another structure of this formula, one from Alexandria in space group Cmc2_1, lies 5 meV per atom below the crystal, which counts as a tie, and has nearly the same volume.", "The magnetic order is undecided, since the lowest states are too close to rank with confidence.", "An order of the f orbitals strains the crystal by up to 0.3% and shifts atoms by up to 0.03 Å, which is averaged out in the structure that is given. Before that averaging, Ce has 11 O (5 at 2.39 to 2.47 and 6 at 2.84 to 3.09 Å).", "Occupations of the f and d shells' natural orbitals, out of 1 for each spin, with U = 1 eV on Ce and 1 eV on V: Ce, majority 0.94, 0.06, 0.03, 0.02, 0.01 × 3 and minority 0.04, 0.02, 0.01 × 5; V, majority 0.97, 0.66, 0.32, 0.25, 0.20 and minority 0.27, 0.23, 0.15, 0.11, 0.10.", "The electrons with a U may settle in several states, and this is the lowest that a search found in this cell. The orbitals with a U have less symmetry than the starting structure, and the atoms were free to follow. The moment on Ce is the spin alone, without the orbital moment, which opposes the spin and is usually larger."]}, "run_times": {"relaxation_and_ground_state": ["The learned potential PET-OMat, first guess at the structure, which DFT may not use (16 atoms): 8 s on 4 vCPUs (AMD EPYC).", "r²SCAN+U single point, 13 runs: from 25 s (32 atoms, 12 k-points, spin-polarised, light settings) to 3.6 min (16 atoms, 144 k-points, spin-polarised, light settings) on 4 vCPUs (AMD EPYC), summing to 17 min.", "r²SCAN+U single point, 37 runs (spin-polarised): from 16 s (32 atoms, 48 k-points, light settings) to 18 min (16 atoms, 480 k-points) on 16 vCPUs, summing to 81 min.", "r²SCAN+U single point, 2 runs (32 atoms, 240 k-points, spin-polarised): 12 to 22 min each on 32 vCPUs (AMD EPYC).", "r²SCAN+U search for the lowest filling of the orbitals, 3 runs (spin-polarised, light settings): from 23 s (16 atoms, 24 k-points) to 4.4 min (16 atoms, 12 k-points) on 4 vCPUs (AMD EPYC), summing to 8.2 min.", "r²SCAN+U relaxation, 11 runs (spin-polarised): from 99 s (16 atoms, 192 k-points, 3 steps) to 63 min (16 atoms, 210 k-points, 29 steps) on 16 vCPUs, summing to 3.2 h.", "r²SCAN+U relaxation, 2 runs (32 atoms, spin-polarised): 8.9 min (96 k-points, 2 steps) and 2.5 h (108 k-points, 23 steps) on 32 vCPUs (AMD EPYC).", "r²SCAN+U relaxation, with its SCF unconverged, 8 runs (spin-polarised): from 1.8 min (32 atoms, 48 k-points) to 59 min (16 atoms, 210 k-points, 16 steps) on 16 vCPUs (AMD EPYC), summing to 2.2 h.", "r²SCAN+U single point, with its SCF unconverged, 2 runs (32 atoms, 240 k-points, spin-polarised): 5.5 to 6.5 min each on 16 vCPUs (AMD EPYC).", "r²SCAN+U single point with band energies, 2 runs (32 atoms, 240 k-points, spin-polarised): 1.7 min (bands at 35 k-points) and 6.5 min (bands at 203 k-points) on 16 vCPUs (AMD EPYC).", "Together these used 217 vCPU-hours."]}}